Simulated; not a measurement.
{"formula": "Zn2In2S5", "space_group": "R3m", "property": "infrared spectrum", "method": {"name": "r²SCAN+rVV10, from the harmonic vibrations at Γ and the Born charges, with the response to a field in r²SCAN", "program": "dft", "known_error": "In our tests of r²SCAN on 200 measured infrared and Raman lines of 41 crystals, half of the frequencies were within 1.6% and nine in ten within 7%, soft ones worst, but no intensity was compared with a measurement."}, "notes": ["By symmetry, the optical modes are 8A1 + 8E, seen in both Raman and infrared spectra.", "Only a few kinds of bond are examined in naming a mode's motion, so it may also stretch others.", "The lines are at their harmonic, transverse frequencies. Stability away from Γ wasn't calculated. Intensities are areas, averaged over directions and for a mole of the formula as it's written. A relative one has the largest as 100. Brackets give the direction of the field that is absorbed. Only the main shares of the kinetic energy are given."], "caution": "The crystal's structure or ground state is in some doubt; see the notes after the results.", "structure": {"cell": {"a": 3.864, "c": 45.492}, "sites": [["Zn", "3a", 0, 0, 0], ["Zn", "3a", 0, 0, 0.1691], ["In", "3a", 0, 0, 0.407], ["In", "3a", 0, 0, 0.585], ["S", "3a", 0, 0, 0.0961], ["S", "3a", 0, 0, 0.2233], ["S", "3a", 0, 0, 0.3522], ["S", "3a", 0, 0, 0.4886], ["S", "3a", 0, 0, 0.951]], "relaxed_in": "r²SCAN+rVV10", "starting_structure": "a calculated one from the Materials Project"}, "values": {"infrared_active_lines": 16, "strongest_line_cm-1": 226, "its_intensity_km_per_mol": 729, "total_intensity_km_per_mol": 3097, "highest_polar_longitudinal_frequency_cm-1": 409, "lines": [{"frequency_cm-1": 33, "symmetry": "E (⊥ c)", "relative_intensity": 0, "raman_active": true, "kinetic_energy": "In 61%, S 25%"}, {"frequency_cm-1": 43, "symmetry": "E (⊥ c)", "relative_intensity": 0, "raman_active": true, "kinetic_energy": "Zn 58%, S 28%"}, {"frequency_cm-1": 51, "symmetry": "E (⊥ c)", "relative_intensity": 0, "raman_active": true, "kinetic_energy": "Zn 45%, In 31%, S 24%"}, {"frequency_cm-1": 94, "symmetry": "A1 (∥ c)", "relative_intensity": 1, "raman_active": true, "kinetic_energy": "In 59%, S 25%, Zn 17%"}, {"frequency_cm-1": 117, "symmetry": "A1 (∥ c)", "relative_intensity": 0, "raman_active": true, "kinetic_energy": "Zn 48%, S 26%, In 26%"}, {"frequency_cm-1": 169, "symmetry": "E (⊥ c)", "relative_intensity": 37, "raman_active": true, "kinetic_energy": "S 91%"}, {"frequency_cm-1": 184, "symmetry": "A1 (∥ c)", "relative_intensity": 7, "raman_active": true, "kinetic_energy": "Zn 50%, In 33%, S 16%"}, {"frequency_cm-1": 194, "symmetry": "A1 (∥ c)", "relative_intensity": 58, "raman_active": true, "kinetic_energy": "S 62%, Zn 37%"}, {"frequency_cm-1": 226, "symmetry": "E (⊥ c)", "relative_intensity": 100, "raman_active": true, "kinetic_energy": "S 78%, In 22%"}, {"frequency_cm-1": 232, "symmetry": "E (⊥ c)", "relative_intensity": 34, "raman_active": true, "kinetic_energy": "S 74%, Zn 26%", "motion": "stretches Zn–S"}, {"frequency_cm-1": 262, "symmetry": "A1 (∥ c)", "relative_intensity": 4, "raman_active": true, "kinetic_energy": "S 88%"}, {"frequency_cm-1": 293, "symmetry": "E (⊥ c)", "relative_intensity": 69, "raman_active": true, "kinetic_energy": "S 70%, Zn 30%", "motion": "stretches Zn–S"}, {"frequency_cm-1": 306, "symmetry": "E (⊥ c)", "relative_intensity": 35, "raman_active": true, "kinetic_energy": "S 80%, In 20%"}, {"frequency_cm-1": 308, "symmetry": "A1 (∥ c)", "relative_intensity": 56, "raman_active": true, "kinetic_energy": "S 85%", "motion": "stretches Zn–S"}, {"frequency_cm-1": 339, "symmetry": "A1 (∥ c)", "relative_intensity": 6, "raman_active": true, "kinetic_energy": "S 83%"}, {"frequency_cm-1": 401, "symmetry": "A1 (∥ c)", "relative_intensity": 18, "raman_active": true, "kinetic_energy": "S 85%", "motion": "stretches Zn–S"}]}, "ground_state": {"method": "r²SCAN+rVV10", "program": "dft", "energy_above_hull_meV_per_atom": 86, "magnetic_order": "none"}, "notes_on_the_results": {"notes": ["The Born charges, as means over directions and each element's atoms, are 2.11 for Zn, 3.16 for In and −2.11 for S. A line's dipole needn't follow from the mean Born charges, since their principal values run from 2.66 to 3.92 for In and from −2.88 to −0.21 for S.", "The remaining notes are on the crystal's structure and ground state.", "In r²SCAN+rVV10, a gap as narrow as this crystal's is often half the real one, or less."]}, "run_times": {"this_property": ["r²SCAN+rVV10 finite-difference Γ-point phonons with their ground state (9 atoms, 200 k-points): 81 s on 16 vCPUs (AMD EPYC).", "r²SCAN DFPT permittivity and Born charges with their ground state (9 atoms, 200 k-points, further k-points of its own for the field's response): 50 s on 16 vCPUs (Intel Xeon).", "Together these used 35 vCPU-minutes."]}}